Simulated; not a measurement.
{"material": "amorphous SiO₂/largely crystalline HfO₂ with an oxide layer of 50% Nb and 50% P", "family": "dipole layers between amorphous silica and largely crystalline hafnia", "design": {"dopant": "P", "codopant": "Nb", "share": 50}, "added_cations_1e14_per_cm2": {"Nb": 3.63, "P": 3.63}, "method": "Learned potentials made this structure. NEP89 quenched the two films, and PET-MAD relaxed them, and then, with every mass set to 25 u, melted the middle of the stack at 5000 K, held it at 3200 K for 4.5 ps, cooled it to 1400 K in 9 ps and then to 100 K, and relaxed it. r²SCAN at 500 eV (PAW, Γ point, dipole correction) then relaxed it for up to 12 steps, towards 0.12 eV/Å. Atoms tagged 0 stayed where the potentials put them, and those tagged 2 moved as one body. The undoped stacks' and crystalline oxides' values were calculated beforehand in the DFT code, with the same PAW files. A threshold shift is the vacuum step of a blank, which is the same stack with a layer of HfO₂, less this stack's. In trials with P alone, no chain of bonds joined the silica to the hafnia in 3 of 16 cells. The shift of such a cell is that of two separate faces with the oxide between them, and not of a bonded gate stack.", "check_against_measurements": "This method missed its check: for six elements, differences between mean shifts were 0.32 V off, where 0.25 was allowed and predicting no change gives 0.44. That supports a large change's direction, and not its size. The other quantities are unchecked. No measured shift was compared for Nb. No measured shift was compared for P.", "limits": "There is no silicon channel, gate metal or fixed charge, and the layer was put at the interface by hand. The potentials have no explicit long-range electrostatics. PET-MAD's energies favour large dipoles more than r²SCAN's do, so it probably exaggerates differences between layers. The slab's free faces can set its gap. The melt's height is fixed by an assumed volume for each oxide, which the added thickness mostly repeats.", "note": "This is one small glass. Its step scatters from glass to glass by 0.6 to 1.2 V, depending on the layer, so only the mean of many is a prediction. A state's shares are as the DFT code divides it among the atoms, and another division would give other shares.", "zero_of_the_shifts": "The blank only adds HfO₂ to HfO₂, which should shift nothing, yet its vacuum step lies 0.26 ± 0.05 V from that of the stack with no layer, for an unknown cause. So the zero of these shifts is unsure by about that much, and those from the blank were mostly more negative than the measured ones.", "threshold_shift_of_all_cells_V": {"mean": -0.368, "standard_error": 0.099, "cells": 125, "mean_from_the_stack_with_no_layer": -0.098}, "r2SCAN": {"vacuum_step_hafnia_less_silica_eV": -0.668, "slab_gap_eV": 2.901, "highest_filled_state_shares": {"O": 0.94, "Si": 0.0, "Hf": 0.05, "P": 0.0, "Nb": 0.0}, "lowest_empty_state_shares": {"O": 0.33, "Si": 0.0, "Hf": 0.04, "P": 0.0, "Nb": 0.63}, "threshold_shift_V": -1.034, "largest_force_left_eV_per_angstrom": 0.061, "dopants": {"Nb": {"effective_coordination_number": 4.15, "oxygen_bond_angstrom": 1.871, "share_of_its_oxygens_on_Si": 0.12, "share_of_its_oxygens_on_Hf": 0.41}, "P": {"effective_coordination_number": 3.97, "oxygen_bond_angstrom": 1.536, "share_of_its_oxygens_on_Si": 0.19, "share_of_its_oxygens_on_Hf": 0.5}}, "Si_O_Si_bridges": 45, "oxygens_on_one_Si": 6, "O_O_bonds": 0}, "structure_from_the_learned_potentials": {"cell_angstrom": [10.5, 10.5, 30.0], "elements": "O O O O O Si Si Si Si O Si Si O O O O O O O O Si Si O O Si Si O O O O Si O O Si Si O O Si O O Si Si Si Si O Si O O O O O O Si Si O O O Si O O O O O Si O O O O O Si O O Hf O Hf Hf Hf Hf O O O O O O O O O O O Hf O O O O O O O O O O O O O O Hf Hf Hf O O O O O Hf Hf Hf O O O O O Hf Hf Hf Hf Hf Hf O Hf O Hf Hf O O O O O Hf Hf O O Hf O O O O P Nb O Nb O O P O O O O O Nb O Nb O P O O O O O P O O O O", "tags": "0110100111100100111001010110001111000011111110111000011100000000001110012211112111212112212221211212122112122121212112121221222211221111212221121111111111111111111111111111", "positions_angstrom": [[1.5, 6.109, 8.612], [8.623, 1.323, 12.385], [9.088, 9.307, 11.689], [9.453, 1.032, 5.285], [5.8, 8.443, 13.805], [4.208, 8.184, 6.29], [9.647, 2.476, 6.08], [9.16, 5.314, 11.098], [10.154, 8.08, 11.593], [4.481, 9.014, 10.67], [6.701, 4.962, 9.378], [3.072, 6.487, 8.479], [7.533, 4.379, 7.981], [9.418, 3.938, 11.938], [8.498, 3.562, 5.666], [2.8, 2.696, 7.604], [2.349, 1.513, 9.976], [9.896, 3.188, 17.335], [4.363, 6.391, 14.364], [9.347, 2.106, 7.643], [7.524, 4.675, 6.395], [8.422, 2.889, 12.719], [7.769, 8.031, 7.724], [0.387, 0.77, 11.477], [6.704, 9.218, 7.754], [0.095, 6.739, 8.949], [9.893, 5.462, 9.663], [3.265, 4.152, 5.52], [8.193, 6.123, 6.01], [9.105, 8.671, 5.484], [1.917, 1.167, 11.508], [3.332, 1.718, 16.232], [8.989, 0.642, 9.796], [5.78, 2.686, 11.155], [9.963, 10.041, 5.796], [0.976, 9.902, 5.277], [5.645, 8.907, 6.569], [2.952, 1.328, 8.469], [5.821, 1.077, 10.802], [9.829, 8.33, 20.089], [4.878, 7.374, 10.458], [2.152, 9.251, 13.167], [9.361, 0.362, 11.332], [3.32, 3.354, 12.978], [9.522, 6.628, 11.994], [2.338, 2.895, 6.047], [6.896, 3.115, 12.25], [3.463, 6.736, 10.021], [5.874, 6.442, 9.447], [3.351, 7.867, 7.643], [0.69, 3.065, 5.915], [9.98, 10.101, 7.419], [4.397, 5.188, 6.158], [5.17, 10.353, 9.932], [6.204, 9.297, 9.257], [2.123, 2.342, 12.605], [5.934, 4.643, 5.955], [2.359, 10.478, 5.892], [3.961, 5.355, 7.726], [3.424, 9.337, 5.47], [2.252, 0.192, 7.524], [2.692, 1.472, 5.297], [4.458, 0.77, 8.732], [8.807, 7.499, 6.617], [10.143, 7.243, 7.48], [4.354, 6.725, 5.543], [0.094, 7.959, 10.018], [7.628, 5.261, 10.66], [5.877, 3.617, 9.811], [9.003, 0.622, 8.2], [7.481, 0.161, 7.77], [2.651, 10.394, 12.144], [3.88, 4.938, 24.294], [5.03, 3.187, 24.719], [7.861, 8.563, 20.539], [2.538, 1.362, 20.568], [0.463, 6.778, 19.466], [0.222, 10.128, 19.257], [10.28, 3.196, 24.723], [1.072, 10.495, 21.032], [1.613, 6.434, 21.07], [1.399, 3.197, 21.056], [2.588, 3.194, 24.67], [8.951, 2.979, 20.317], [5.35, 4.938, 22.905], [6.484, 3.364, 20.987], [0.337, 7.025, 17.524], [5.349, 8.44, 22.903], [10.276, 10.195, 24.718], [2.876, 10.266, 16.548], [7.834, 10.194, 24.668], [7.876, 8.443, 22.711], [5.351, 1.441, 22.9], [6.384, 1.845, 18.895], [2.585, 10.191, 24.666], [8.839, 0.138, 19.648], [2.913, 5.406, 16.558], [2.629, 1.446, 22.711], [4.873, 3.53, 16.95], [2.627, 8.445, 22.706], [6.934, 4.936, 18.728], [5.027, 10.19, 24.715], [5.025, 6.688, 24.718], [7.062, 6.726, 21.06], [0.602, 8.378, 16.159], [1.215, 10.196, 23.193], [0.102, 3.376, 19.266], [7.878, 4.942, 22.713], [10.276, 6.692, 24.719], [1.434, 7.065, 14.727], [7.833, 6.696, 24.669], [1.977, 8.595, 19.478], [6.468, 3.19, 23.193], [7.536, 1.449, 20.431], [1.218, 3.196, 23.195], [7.816, 10.139, 14.923], [5.478, 6.464, 16.961], [7.88, 1.446, 22.712], [6.723, 10.143, 21.058], [7.837, 3.194, 24.67], [5.387, 3.52, 18.943], [3.878, 8.439, 24.291], [9.128, 8.443, 24.296], [7.843, 4.888, 20.602], [6.464, 6.69, 23.194], [9.131, 4.942, 24.297], [2.584, 6.695, 24.662], [3.883, 1.44, 24.294], [7.516, 7.735, 18.69], [3.754, 6.761, 17.79], [6.466, 10.191, 23.193], [0.099, 8.445, 22.906], [2.755, 8.21, 16.824], [1.48, 4.872, 19.011], [3.691, 10.086, 20.86], [3.793, 2.927, 20.069], [9.132, 1.445, 24.298], [2.736, 4.786, 20.599], [0.101, 1.449, 22.907], [2.629, 4.94, 22.709], [1.213, 6.694, 23.19], [1.027, 1.598, 19.092], [8.677, 3.137, 14.319], [0.099, 4.944, 22.904], [8.512, 5.445, 16.317], [8.473, 8.934, 15.618], [2.434, 5.614, 14.798], [9.562, 5.386, 19.735], [5.841, 10.353, 14.608], [4.167, 5.417, 19.334], [3.288, 0.036, 18.609], [3.382, 9.295, 19.591], [4.013, 3.329, 14.528], [4.399, 3.147, 11.833], [1.873, 9.747, 14.701], [3.398, 8.211, 13.097], [7.389, 7.885, 15.955], [9.583, 4.043, 15.742], [9.227, 9.292, 16.893], [7.24, 6.514, 17.385], [0.913, 8.475, 12.494], [4.72, 7.483, 13.373], [4.72, 9.797, 15.949], [5.794, 1.759, 15.506], [4.408, 8.259, 19.168], [5.19, 6.869, 12.005], [9.56, 8.306, 14.733], [4.542, 2.558, 15.814], [2.632, 4.801, 13.049], [0.717, 4.505, 15.106], [0.992, 10.057, 17.316], [5.008, 0.583, 13.294]]}, "structure_after_r2SCAN": {"cell_angstrom": [10.5, 10.5, 30.0], "elements": "O O O O O Si Si Si Si O Si Si O O O O O O O O Si Si O O Si Si O O O O Si O O Si Si O O Si O O Si Si Si Si O Si O O O O O O Si Si O O O Si O O O O O Si O O O O O Si O O Hf O Hf Hf Hf Hf O O O O O O O O O O O Hf O O O O O O O O O O O O O O Hf Hf Hf O O O O O Hf Hf Hf O O O O O Hf Hf Hf Hf Hf Hf O Hf O Hf Hf O O O O O Hf Hf O O Hf O O O O P Nb O Nb O O P O O O O O Nb O Nb O P O O O O O P O O O O", "tags": "0110100111100100111001010110001111000011111110111000011100000000001110012211112111212112212221211212122112122121212112121221222211221111212221121111111111111111111111111111", "positions_angstrom": [[1.5, 6.109, 8.612], [8.522, 1.243, 12.319], [9.044, 9.224, 11.676], [9.453, 1.032, 5.285], [5.739, 8.286, 13.849], [4.208, 8.184, 6.29], [9.647, 2.476, 6.08], [9.142, 5.236, 11.055], [10.11, 7.996, 11.577], [4.497, 8.954, 10.63], [6.685, 4.934, 9.354], [3.072, 6.487, 8.479], [7.533, 4.379, 7.981], [9.373, 3.834, 11.86], [8.498, 3.562, 5.666], [2.8, 2.696, 7.604], [2.28, 1.489, 9.941], [9.82, 2.985, 17.204], [4.318, 6.202, 14.224], [9.347, 2.106, 7.643], [7.524, 4.675, 6.395], [8.356, 2.81, 12.647], [7.769, 8.031, 7.724], [0.34, 0.695, 11.52], [6.704, 9.218, 7.754], [0.077, 6.698, 8.935], [9.88, 5.4, 9.623], [3.265, 4.152, 5.52], [8.193, 6.123, 6.01], [9.105, 8.671, 5.484], [1.877, 1.056, 11.457], [3.363, 1.619, 16.078], [9.001, 0.597, 9.786], [5.744, 2.643, 11.09], [9.963, 10.041, 5.796], [0.976, 9.902, 5.277], [5.645, 8.907, 6.569], [2.952, 1.328, 8.469], [5.81, 1.022, 10.812], [9.778, 8.189, 19.882], [4.899, 7.325, 10.428], [2.185, 9.131, 13.023], [9.324, 0.277, 11.324], [3.283, 3.233, 12.885], [9.502, 6.534, 11.97], [2.338, 2.895, 6.047], [6.829, 3.085, 12.206], [3.475, 6.694, 10.018], [5.884, 6.422, 9.389], [3.351, 7.867, 7.643], [0.69, 3.065, 5.915], [9.98, 10.101, 7.419], [4.397, 5.188, 6.158], [5.159, 10.317, 9.925], [6.226, 9.296, 9.255], [2.132, 2.148, 12.619], [5.934, 4.643, 5.955], [2.359, 10.478, 5.892], [3.961, 5.355, 7.726], [3.424, 9.337, 5.47], [2.252, 0.192, 7.524], [2.692, 1.472, 5.297], [4.458, 0.77, 8.732], [8.807, 7.499, 6.617], [10.143, 7.243, 7.48], [4.354, 6.725, 5.543], [0.028, 7.91, 9.998], [7.606, 5.222, 10.635], [5.868, 3.574, 9.754], [9.003, 0.622, 8.2], [7.481, 0.161, 7.77], [2.632, 10.232, 11.931], [3.821, 4.786, 24.088], [4.971, 3.035, 24.513], [7.813, 8.418, 20.346], [2.487, 1.208, 20.362], [0.418, 6.636, 19.28], [0.166, 9.991, 19.037], [10.221, 3.044, 24.517], [1.013, 10.339, 20.813], [1.554, 6.285, 20.873], [1.344, 3.047, 20.86], [2.529, 3.042, 24.464], [8.896, 2.846, 20.155], [5.291, 4.786, 22.699], [6.42, 3.231, 20.773], [0.369, 6.915, 17.337], [5.29, 8.288, 22.697], [10.217, 10.043, 24.512], [2.905, 10.167, 16.398], [7.775, 10.042, 24.462], [7.817, 8.292, 22.505], [5.292, 1.289, 22.694], [6.332, 1.699, 18.685], [2.526, 10.039, 24.46], [8.795, 0.014, 19.434], [2.894, 5.276, 16.436], [2.57, 1.294, 22.504], [4.894, 3.443, 16.788], [2.568, 8.293, 22.5], [6.882, 4.817, 18.545], [4.968, 10.038, 24.509], [4.966, 6.536, 24.512], [7.016, 6.583, 20.855], [0.637, 8.264, 15.983], [1.156, 10.044, 22.986], [0.054, 3.23, 19.112], [7.819, 4.79, 22.507], [10.217, 6.54, 24.513], [1.457, 6.947, 14.561], [7.774, 6.545, 24.463], [1.97, 8.414, 19.274], [6.41, 3.038, 22.987], [7.484, 1.299, 20.218], [1.159, 3.045, 22.989], [7.81, 9.988, 14.753], [5.423, 6.394, 16.772], [7.821, 1.294, 22.506], [6.676, 10.001, 20.849], [7.778, 3.042, 24.464], [5.353, 3.379, 18.8], [3.819, 8.287, 24.085], [9.069, 8.291, 24.09], [7.804, 4.749, 20.406], [6.405, 6.538, 22.988], [9.072, 4.79, 24.091], [2.525, 6.543, 24.456], [3.824, 1.288, 24.088], [7.471, 7.608, 18.492], [3.717, 6.656, 17.642], [6.407, 10.039, 22.987], [0.04, 8.293, 22.7], [2.781, 8.11, 16.611], [1.43, 4.723, 18.824], [3.633, 9.936, 20.718], [3.735, 2.785, 19.88], [9.073, 1.293, 24.092], [2.686, 4.638, 20.401], [0.042, 1.297, 22.701], [2.57, 4.788, 22.502], [1.154, 6.542, 22.984], [0.978, 1.454, 18.899], [8.603, 3.026, 14.241], [0.04, 4.792, 22.698], [8.514, 5.306, 16.208], [8.498, 8.801, 15.448], [2.378, 5.45, 14.682], [9.511, 5.253, 19.532], [5.811, 10.214, 14.592], [4.132, 5.292, 19.17], [3.231, -0.082, 18.482], [3.348, 9.154, 19.44], [4.02, 3.252, 14.396], [4.326, 3.051, 11.705], [1.942, 9.657, 14.547], [3.4, 8.061, 12.951], [7.451, 7.724, 15.783], [9.552, 3.892, 15.644], [9.243, 9.189, 16.72], [7.182, 6.376, 17.211], [0.905, 8.373, 12.422], [4.704, 7.338, 13.307], [4.836, 9.724, 16.059], [5.818, 1.682, 15.322], [4.408, 8.159, 19.01], [5.268, 6.795, 11.944], [9.591, 8.202, 14.554], [4.567, 2.467, 15.664], [2.55, 4.656, 12.915], [0.693, 4.349, 15.009], [1.016, 9.936, 17.124], [4.804, 0.322, 13.329]]}, "run_times": ["melt and quench of 2 cells with the learned potential PET-MAD, 64 runs (172 atoms): 2,159 to 6,848 s each on 4 vCPUs (AMD EPYC, Intel Xeon).", "r²SCAN relaxation, 127 runs (172 atoms): 137 to 785 s each on 16 vCPUs (AMD EPYC, Intel Xeon).", "HSE06 single point, 4 runs (172 atoms): 536 to 922 s each on 16 vCPUs (AMD EPYC, Intel Xeon)."]}